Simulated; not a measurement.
{"material": "amorphous SiO₂/largely crystalline HfO₂ with an oxide layer of 50% Pr and 50% Ti, at 3.6×10¹⁴ cations/cm²", "family": "thinner and thicker dipole layers between amorphous silica and largely crystalline hafnia", "design": {"dopant": "Pr", "codopant": "Ti", "share": 50, "cations": 4}, "added_cations_1e14_per_cm2": {"Pr": 1.81, "Ti": 1.81}, "method": "Learned potentials made this structure. NEP89 quenched the two films, and PET-MAD relaxed them, and then, with every mass set to 25 u, melted the middle of the stack at 5000 K, held it at 3200 K for 4.5 ps, cooled it to 1400 K in 9 ps and then to 100 K, and relaxed it. r²SCAN in our DFT code at 500 eV (PAW, Γ point, dipole correction) then relaxed it for up to 12 steps, towards 0.12 eV/Å. Atoms tagged 0 stayed where the potentials put them, and those tagged 2 moved as one body. The undoped stacks' and crystalline oxides' values were calculated beforehand in our DFT code, with the same PAW files. A threshold shift is the vacuum step of a blank, which is the same stack with a layer of HfO₂, less this stack's. The learned potential is poor for open 4f shells, so it melted La in place of Pr, and only the DFT relaxation tells the two apart. There Pr is trivalent, with its 4f electrons held in the core, so their levels are left out of the gap. The blank's layer has as many cations as this one. What HSE06 adds to the blank is taken from a blank with eight. No cell was tested for whether bonds still join the silica to the hafnia.", "check_against_measurements": "At this dose the method failed its check. With La, Al and Y, mean shifts from the blank were 0.165 V off, where predicting no shift gives 0.166, though the three came out in the measured order. From the stack with no layer, which wasn't the check's zero, they were 0.05 V off. The measured values were interpolated or scaled from other doses, and the other elements and quantities are unchecked at this one. No measured shift was compared for Pr. Measured with Ti alone, in other stacks: about +0.25 V for 1 nm of its oxide (Maeng et al., Applied Physics Letters 96, 082905, 2010).", "limits": "There is no silicon channel, gate metal or fixed charge, and the layer was put at the interface by hand. The potentials have no explicit long-range electrostatics. PET-MAD's energies favour large dipoles more than r²SCAN's do, so it probably exaggerates differences between layers. The slab's free faces can set its gap. The melt's height is fixed by an assumed volume for each oxide, which the added thickness mostly repeats.", "note": "This is one small glass. Its step scatters from glass to glass by 0.6 to 1.2 V, depending on the layer, so only the mean of many is a prediction. A state's shares are as our DFT code divides it among the atoms, and another division would give other shares.", "caution": "Some of these results are doubtful; see the notes after them.", "zero_of_the_shifts": "The blank only adds HfO₂ to HfO₂, which should shift nothing, yet its vacuum step lies 0.21 ± 0.05 V from that of the stack with no layer, for an unknown cause. So the zero of these shifts is unsure by about that much, and those from the blank were mostly more negative than the measured ones.", "threshold_shift_of_all_cells_V": {"mean": -0.266, "standard_error": 0.067, "cells": 128, "mean_from_the_stack_with_no_layer": -0.053}, "r2SCAN": {"vacuum_step_hafnia_less_silica_eV": -2.314, "slab_gap_eV": 2.325, "highest_filled_state_shares": {"O": 0.93, "Si": 0.02, "Hf": 0.05, "Pr": 0.0, "Ti": 0.0}, "lowest_empty_state_shares": {"O": 0.22, "Si": 0.0, "Hf": 0.05, "Pr": 0.0, "Ti": 0.73}, "threshold_shift_V": 0.971, "largest_force_left_eV_per_angstrom": 0.116, "dopants": {"Pr": {"effective_coordination_number": 5.5, "oxygen_bond_angstrom": 2.416, "share_of_its_oxygens_on_Si": 0.75, "share_of_its_oxygens_on_Hf": 0.5}, "Ti": {"effective_coordination_number": 5.08, "oxygen_bond_angstrom": 1.964, "share_of_its_oxygens_on_Si": 0.42, "share_of_its_oxygens_on_Hf": 0.75}}, "Si_O_Si_bridges": 40, "oxygens_on_one_Si": 16, "O_O_bonds": 0}, "structure_from_the_learned_potentials": {"cell_angstrom": [10.5, 10.5, 28.0], "elements": "O O O O O Si Si O Si Si Si O Si Si O O O Si O Si Si O O Si Si Si O O O O O Si O O O O O O O O Si O O O Si O O O O O O O O Si O O O Si Si O Si Si Si O Si O Si O O O O O Hf O O O Hf O Hf O O O O O O O Hf O O O Hf Hf O O O O Hf O O O O O O Hf Hf O Hf O Hf O O Hf O O Hf Hf O O Hf O Hf O Hf O Hf O Hf O O Hf O Hf O O Hf O O O O O O O Hf Hf Pr O Ti O O Ti O Pr O O O", "tags": "10101100000011110010110100110001001100111010000101011100101101001011011021122222121211221221222121211111111222211122211221121112221212122121121111111111111", "positions_angstrom": [[0.215, 6.391, 11.358], [6.463, 9.793, 5.444], [8.43, 5.792, 12.553], [7.145, 3.904, 5.825], [5.792, 5.994, 12.632], [9.417, 0.721, 9.253], [5.062, 9.721, 6.282], [4.737, 3.018, 6.368], [2.286, 0.317, 6.362], [1.471, 7.931, 7.631], [6.609, 5.971, 8.717], [3.157, 4.156, 8.098], [0.619, 2.743, 13.406], [9.763, 5.176, 11.837], [1.352, 7.873, 9.308], [2.188, 2.644, 13.12], [5.326, 6.929, 8.343], [5.747, 4.28, 6.56], [2.425, 5.558, 10.162], [3.699, 2.698, 7.558], [1.603, 6.869, 10.621], [4.407, 2.778, 11.629], [3.79, 0.089, 5.726], [3.679, 3.394, 13.001], [8.681, 3.822, 6.393], [6.807, 9.943, 8.711], [10.167, 10.113, 10.112], [4.85, 8.511, 12.327], [4.597, 8.189, 6.172], [6.177, 4.528, 8.111], [0.676, 4.201, 8.737], [3.783, 1.996, 10.312], [8.748, 3.639, 8.013], [8.982, 10.395, 5.505], [10.464, 4.102, 12.84], [6.913, 6.038, 10.279], [1.889, 9.407, 7.073], [8.011, 6.479, 7.997], [9.854, 2.149, 9.903], [7.768, 0.682, 9.186], [2.152, 4.214, 9.339], [4.516, 2.015, 8.777], [3.329, 4.967, 12.93], [9.978, 0.842, 7.721], [9.97, 1.032, 6.105], [5.452, 10.163, 7.821], [8.366, 7.775, 5.682], [3.402, 0.489, 10.66], [2.732, 6.909, 7.378], [9.843, 6.11, 15.164], [0.962, 0.732, 5.498], [2.385, 7.724, 11.716], [6.531, 4.238, 16.577], [1.843, 9.179, 14.993], [9.45, 2.54, 5.746], [2.49, 1.681, 7.235], [7.399, 8.015, 12.121], [7.912, 9.303, 6.023], [6.199, 9.132, 11.759], [6.32, 9.299, 10.131], [9.066, 6.73, 6.737], [7.068, 6.411, 11.834], [4.341, 6.862, 7.033], [4.889, 5.607, 6.128], [7.027, 0.144, 14.174], [9.337, 5.275, 6.055], [9.752, 3.611, 9.263], [6.6, 10.484, 12.615], [0.046, 7.358, 7.067], [2.362, 2.841, 10.152], [9.214, 4.499, 10.49], [7.828, 9.237, 7.657], [9.58, 9.368, 21.016], [4.654, 0.678, 16.834], [9.174, 5.896, 18.822], [0.193, 0.619, 20.736], [6.912, 7.618, 22.107], [5.76, 2.368, 22.546], [4.321, 2.367, 21.027], [2.952, 9.36, 22.489], [1.701, 9.502, 18.818], [0.508, 5.869, 22.552], [9.162, 7.754, 17.151], [5.761, 5.872, 22.546], [4.85, 6.246, 15.008], [9.387, 2.358, 18.854], [6.912, 4.119, 22.112], [2.951, 5.863, 22.5], [4.261, 9.392, 18.867], [0.194, 4.117, 20.74], [9.577, 2.369, 21.019], [2.888, 7.783, 18.484], [2.915, 0.617, 20.541], [5.44, 4.117, 20.73], [2.952, 2.359, 22.505], [4.045, 3.995, 16.832], [9.579, 5.869, 21.015], [6.93, 2.121, 17.964], [0.508, 2.366, 22.556], [0.318, 2.375, 15.044], [7.009, 9.446, 18.229], [1.726, 2.019, 17.987], [2.162, 9.905, 16.444], [5.462, 2.546, 16.02], [4.027, 6.833, 13.261], [6.736, 7.372, 16.766], [0.247, 9.197, 17.439], [5.442, 7.615, 20.721], [4.323, 5.865, 21.026], [2.918, 7.605, 20.54], [8.199, 2.372, 22.484], [10.282, 5.9, 17.015], [8.639, 10.182, 14.218], [3.732, 5.825, 18.753], [1.66, 7.614, 22.125], [1.659, 4.114, 22.132], [8.168, 4.118, 20.527], [6.674, 5.816, 18.644], [5.19, 5.83, 16.826], [8.168, 0.623, 20.527], [6.909, 0.619, 22.11], [1.223, 7.302, 17.486], [3.1, 0.552, 18.304], [8.199, 9.369, 22.477], [2.888, 3.889, 18.395], [4.051, 2.301, 18.962], [8.186, 0.611, 18.436], [2.916, 4.106, 20.548], [0.509, 9.366, 22.553], [4.325, 9.365, 21.018], [9.49, 9.569, 18.957], [1.661, 0.615, 22.128], [1.15, 4.413, 17.46], [0.196, 7.619, 20.731], [7.718, 4.014, 18.296], [5.76, 9.368, 22.539], [8.2, 5.872, 22.479], [4.201, 7.734, 17.009], [8.17, 7.616, 20.524], [6.848, 1.533, 14.942], [9.157, 4.085, 16.919], [5.438, 0.619, 20.725], [0.033, 2.615, 17.108], [5.513, 9.243, 16.914], [1.574, 10.013, 11.346], [0.177, 8.967, 15.302], [10.275, 0.443, 14.549], [1.494, 10.325, 13.863], [4.521, 2.928, 14.325], [7.777, 7.328, 18.426], [9.76, 0.614, 16.779], [8.326, 7.589, 14.744], [6.362, 9.453, 15.089], [10.33, 1.382, 12.916], [2.762, 8.01, 14.51]]}, "structure_after_r2SCAN": {"cell_angstrom": [10.5, 10.5, 28.0], "elements": "O O O O O Si Si O Si Si Si O Si Si O O O Si O Si Si O O Si Si Si O O O O O Si O O O O O O O O Si O O O Si O O O O O O O O Si O O O Si Si O Si Si Si O Si O Si O O O O O Hf O O O Hf O Hf O O O O O O O Hf O O O Hf Hf O O O O Hf O O O O O O Hf Hf O Hf O Hf O O Hf O O Hf Hf O O Hf O Hf O Hf O Hf O Hf O O Hf O Hf O O Hf O O O O O O O Hf Hf Pr O Ti O O Ti O Pr O O O", "tags": "10101100000011110010110100110001001100111010000101011100101101001011011021122222121211221221222121211111111222211122211221121112221212122121121111111111111", "positions_angstrom": [[0.175, 6.454, 11.27], [6.463, 9.793, 5.444], [8.439, 5.842, 12.516], [7.145, 3.904, 5.825], [5.786, 5.998, 12.582], [9.393, 0.728, 9.243], [5.062, 9.721, 6.282], [4.737, 3.018, 6.368], [2.286, 0.317, 6.362], [1.471, 7.931, 7.631], [6.609, 5.971, 8.717], [3.157, 4.156, 8.098], [0.692, 2.781, 13.183], [9.753, 5.226, 11.763], [1.364, 7.919, 9.299], [2.26, 2.654, 12.97], [5.326, 6.929, 8.343], [5.747, 4.28, 6.56], [2.405, 5.564, 10.128], [3.699, 2.698, 7.558], [1.59, 6.871, 10.572], [4.492, 2.83, 11.51], [3.79, 0.089, 5.726], [3.726, 3.435, 12.843], [8.681, 3.822, 6.393], [6.807, 9.943, 8.711], [10.12, 10.091, 10.075], [4.838, 8.536, 12.246], [4.597, 8.189, 6.172], [6.177, 4.528, 8.111], [0.676, 4.201, 8.737], [3.805, 1.994, 10.28], [8.748, 3.639, 8.013], [8.982, 10.395, 5.505], [10.534, 4.16, 12.703], [6.932, 6.054, 10.265], [1.889, 9.407, 7.073], [8.011, 6.479, 7.997], [9.845, 2.151, 9.898], [7.743, 0.692, 9.199], [2.151, 4.2, 9.33], [4.516, 2.015, 8.777], [3.308, 4.982, 12.747], [9.978, 0.842, 7.721], [9.97, 1.032, 6.105], [5.452, 10.163, 7.821], [8.366, 7.775, 5.682], [3.466, 0.49, 10.646], [2.732, 6.909, 7.378], [9.988, 6.211, 14.847], [0.962, 0.732, 5.498], [2.38, 7.72, 11.665], [6.604, 4.32, 16.309], [1.887, 9.266, 14.731], [9.45, 2.54, 5.746], [2.49, 1.681, 7.235], [7.382, 8.043, 12.114], [7.912, 9.303, 6.023], [6.18, 9.146, 11.674], [6.327, 9.208, 10.066], [9.066, 6.73, 6.737], [7.062, 6.43, 11.805], [4.341, 6.862, 7.033], [4.889, 5.607, 6.128], [7.086, 0.231, 13.925], [9.337, 5.275, 6.055], [9.75, 3.608, 9.252], [6.569, 10.564, 12.405], [0.046, 7.358, 7.067], [2.366, 2.826, 10.143], [9.183, 4.522, 10.448], [7.828, 9.237, 7.657], [9.614, 9.427, 20.69], [4.719, 0.722, 16.539], [9.224, 5.944, 18.495], [0.227, 0.677, 20.411], [6.945, 7.676, 21.781], [5.794, 2.427, 22.221], [4.355, 2.425, 20.701], [2.986, 9.418, 22.163], [1.748, 9.552, 18.519], [0.542, 5.927, 22.226], [9.228, 7.819, 16.844], [5.795, 5.93, 22.221], [4.72, 6.222, 14.833], [9.429, 2.421, 18.544], [6.946, 4.178, 21.786], [2.985, 5.922, 22.174], [4.305, 9.466, 18.557], [0.227, 4.175, 20.414], [9.611, 2.427, 20.693], [2.932, 7.843, 18.168], [2.949, 0.675, 20.216], [5.474, 4.175, 20.405], [2.986, 2.417, 22.18], [4.13, 4.022, 16.587], [9.613, 5.927, 20.689], [6.982, 2.188, 17.667], [0.542, 2.424, 22.23], [0.366, 2.388, 14.795], [7.07, 9.498, 17.92], [1.768, 2.086, 17.71], [2.186, 10.03, 16.164], [5.555, 2.596, 15.799], [3.977, 6.851, 13.084], [6.806, 7.406, 16.431], [0.29, 9.26, 17.154], [5.476, 7.673, 20.395], [4.357, 5.923, 20.7], [2.952, 7.663, 20.215], [8.233, 2.431, 22.158], [10.368, 5.955, 16.674], [8.681, 10.226, 13.913], [3.774, 5.88, 18.444], [1.694, 7.672, 21.8], [1.692, 4.172, 21.806], [8.202, 4.177, 20.202], [6.736, 5.898, 18.376], [5.219, 5.868, 16.596], [8.202, 0.681, 20.201], [6.943, 0.678, 21.784], [1.276, 7.373, 17.178], [3.139, 0.611, 17.977], [8.233, 9.428, 22.151], [2.924, 3.926, 18.087], [4.102, 2.344, 18.647], [8.238, 0.676, 18.108], [2.95, 4.165, 20.222], [0.543, 9.425, 22.228], [4.359, 9.423, 20.692], [9.525, 9.624, 18.649], [1.694, 0.673, 21.802], [1.218, 4.459, 17.112], [0.23, 7.678, 20.406], [7.794, 4.099, 17.985], [5.794, 9.427, 22.214], [8.234, 5.931, 22.153], [4.28, 7.803, 16.744], [8.204, 7.675, 20.199], [6.963, 1.616, 14.703], [9.222, 4.148, 16.596], [5.472, 0.677, 20.399], [0.086, 2.68, 16.819], [5.564, 9.306, 16.634], [1.601, 9.971, 11.176], [0.218, 9.057, 15.017], [10.311, 0.499, 14.269], [1.555, 10.387, 13.585], [4.584, 2.974, 14.145], [7.837, 7.393, 18.101], [9.776, 0.666, 16.489], [8.406, 7.734, 14.493], [6.446, 9.535, 14.841], [10.391, 1.443, 12.66], [2.791, 8.064, 14.344]]}, "notes_on_the_results": {"known_limit": "Where our DFT code holds a lanthanide's 4f shell in the core, it uses pslibrary's PAW files with an added f projector. That projector was set by agreement with VASP, so a repeat in VASP isn't wholly independent. "}, "run_times": ["melt and quench of 2 cells with the learned potential PET-MAD, 64 runs (155 atoms): 2,982 to 7,378 s each on 4 vCPUs (AMD EPYC, Intel Xeon).", "r²SCAN relaxation in our DFT code, 128 runs (155 atoms): 131 to 1,157 s each on 16 vCPUs (AMD EPYC, Intel Xeon).", "HSE06 single point in our DFT code, 4 runs (155 atoms): 582 to 663 s each on 16 vCPUs (AMD EPYC)."]}